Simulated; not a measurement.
{"formula": "Ca2PtAu", "space_group": "Amm2", "property": "plasma frequency and Fermi velocity", "method": {"name": "r²SCAN", "program": "The DFT code and BoltzTraP2 26.3.1", "known_error": "In our tests on 28 metals, its plasma frequencies missed the measured ones by 13% in the median and were mostly too high, most of all in the magnets Fe and FeSn, at 1.7 and 2.6 times the measured."}, "notes": ["BoltzTraP2 interpolated the bands from 342 irreducible k-points. The sums over the Fermi surface are at 300 K, without spin–orbit coupling. The plasma frequency is Drude's, unscreened. All electrons are taken to have one mean free path λ, which isn't calculated. Correlations that make electrons heavier are left out."], "caution": "The crystal's structure or ground state is in some doubt; see the notes after the results.", "values": {"plasma_frequency_eV": 4.53, "rms_fermi_velocity_1e5_m_per_s": 7.39, "resistivity_times_mean_free_path_1e-16_ohm_m2": 18.8, "lowest_plasma_frequency_eV": 3.61, "highest_plasma_frequency_eV": 5.46, "resistivity_times_mean_free_path_along_best_axis_1e-16_ohm_m2": 13.5, "resistivity_times_mean_free_path_along_worst_axis_1e-16_ohm_m2": 29.9}, "structure": {"cell": {"a": 4.452, "b": 3.98, "c": 10.793}, "sites": [["Ca", "2a", 0, 0, 0], ["Ca", "2b", 0.5, 0, 0.2815], ["Pt", "2a", 0, 0, 0.7208], ["Au", "2b", 0.5, 0, 0.5628]], "relaxed_in": "r²SCAN", "starting_structure": "a calculated one from the Alexandria database"}, "ground_state": {"method": "r²SCAN", "program": "dft", "energy_above_hull_meV_per_atom": 10, "magnetic_order": "none"}, "notes_on_the_results": {"notes": ["The plasma frequency is 5.46 eV along a, 4.33 along b and 3.61 along c, with a root mean square of 4.53. On their own k-mesh, these sums have 0.34 states per eV and atom at the Fermi level.", "The resistivity times λ is 13.5 × 10⁻¹⁶ Ω m² along a, 19.1 along b and 29.9 along c, with a harmonic mean of 18.8.", "The remaining notes are on the crystal's structure and ground state.", "The crystal lies 10 meV per atom above another structure of this formula, one from Alexandria in space group P2_1/m."]}, "run_times": {"this_property": ["r²SCAN single point with band energies, 3 runs (4 atoms, 480 k-points): from 21 s (bands at 150 k-points) to 27 s (bands at 320 k-points) on 4 vCPUs (AMD EPYC), summing to 72 s.", "BoltzTraP2, band interpolation and Boltzmann transport, 2 runs (4 atoms, 2 bands): 6 s (150 irreducible k-points) and 7 s (342 irreducible k-points) on 4 vCPUs (AMD EPYC).", "Together these used 5.7 vCPU-minutes."]}}